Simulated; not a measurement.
{"formula": "SO3", "space_group": "P2_1/c", "property": "surface energy and band edges", "of": {"face": "(1 0 -1)", "termination": "2 O, with S at 0.25 Å beneath it as cut"}, "method": {"name": "r²SCAN+rVV10 on a slab, with HSE06 for the band edges that are marked so", "program": "dft", "known_error": "In our tests on ten faces, ionisation energies were on average 0.4 eV off in HSE06 and 0.8 in r²SCAN, and up to 1.1 and 1.7 too low (MgO), and seven faces' affinities 0.3 and 0.4 eV off on average, and up to 0.9 and 1.2; the surface energy is untested."}, "notes": ["The band edges are the crystal's own, and leave out the face's states in the gap.", "Layers, chains or molecules can stay where the learned potential left them, with forces under the limit, so the outer atoms' moves are unsure.", "The cut breaks 5.6 S–O (1.63 Å) bonds per nm², for the two new faces together.", "The slab is bare and stoichiometric. A learned potential (PET-OMat) chose its cut and starting positions, from which r²SCAN+rVV10 relaxed it, with its middle held. A reconstruction may have been missed.", "The remaining notes are on the crystal's structure and ground state.", "The gap in r²SCAN+rVV10 is typically 20 to 30% too narrow, by our tests."], "caution": "Some of these results are doubtful; see the notes after them.", "values": {"surface_energy_J_per_m2": 0.26, "ionisation_energy_eV": 9.64, "electron_affinity_eV": 3.52, "ionisation_energy_hse06_eV": 10.54, "electron_affinity_hse06_eV": 3.05, "gap_at_face_eV": 4.76, "filled_surface_states_above_valence_top_eV": 0.9, "empty_surface_states_below_conduction_bottom_eV": 0.46, "tensile_surface_stress_averaged_over_directions_N_per_m": 0.1, "outer_atoms_move_out_from_slab_middle_A": {"O": {"least": -0.09, "greatest": 0.06}}}, "structure": {"cell": {"a": 6.062, "b": 4.03, "c": 8.85, "beta": 109.95}, "sites": [["S", "4e", 0.1807, 0.024, 0.295], ["O", "4e", 0.0029, 0.2268, 0.6645], ["O", "4e", 0.2868, 0.1961, 0.4403], ["O", "4e", 0.2977, 0.6472, 0.7059]], "relaxed_in": "r²SCAN+rVV10", "starting_structure": "a measured one from the Crystallography Open Database", "slab": {"atoms": 48, "thickness_A": 17.1, "surface_cell": {"a": 4.03, "b": 8.86, "gamma": 90.0}}}, "ground_state": {"method": "r²SCAN+rVV10", "program": "dft", "energy_above_hull_meV_per_atom": 0, "magnetic_order": "none"}, "notes_on_the_results": {"notes": ["Those states suggest that broken S–O bonds are left dangling, and a face that rebonds can have a far lower energy and other band edges.", "The gap is wider than any in our tests, so the band edges may be off by more than in those.", "Another cut of this face gives 0.14 J/m².", "The remaining notes are on the crystal's structure and ground state.", "Its volume ends 8% smaller than in the measured structure from which it began. The calculation leaves out thermal and zero-point expansion."]}, "run_times": {"this_property": ["The learned potential PET-OMat, first guess at the structure, which DFT may not use (16 atoms): 11 s on 4 vCPUs (AMD EPYC).", "The learned potential PET-OMat, screening and relaxations of candidate slabs, 3 runs (at most 128 atoms): from 66 s (1 face) to 7.1 min (14 faces) on 16 vCPUs (Intel Xeon), summing to 9.5 min.", "r²SCAN+rVV10 relaxation in a fixed cell, 10 runs (cell with vacuum): from 28 s (48 atoms, 8 k-points, 2 steps) to 2.0 min (48 atoms, 8 k-points, 6 steps) on 16 vCPUs (AMD EPYC), summing to 12 min.", "r²SCAN+rVV10 single point, 12 runs (cell with vacuum): from 11 s (32 atoms, 6 k-points) to 46 s (48 atoms, 15 k-points) on 16 vCPUs, summing to 4.5 min.", "r²SCAN+rVV10 single point, 6 runs: from 11 s (16 atoms, 60 k-points) to 31 s (32 atoms, 6 k-points, cell with vacuum) on 4 vCPUs (AMD EPYC), summing to 1.8 min.", "r²SCAN+rVV10 single point with band energies, 5 runs (48 atoms, cell with vacuum): from 28 s (15 k-points, bands at 26 k-points) to 73 s (20 k-points, bands at 35 k-points) on 16 vCPUs, summing to 4.4 min.", "r²SCAN+rVV10 single point with band energies, 2 runs (16 atoms, bands at 1 k-point): 7 s (45 k-points) and 7 s (36 k-points) on 4 vCPUs (AMD EPYC).", "HSE06 single point with band energies (16 atoms, 45 k-points, bands at 1 k-point): 20 s on 16 vCPUs (AMD EPYC).", "HSE06 single point, 5 runs (32 atoms, 6 k-points, cell with vacuum): 47 s to 3.7 min each on 16 vCPUs, summing to 12 min.", "Together these used 12 vCPU-hours.", "These runs were for 5 cuts of its faces together."]}}